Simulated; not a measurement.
{"formula": "BaIrCuAl5", "space_group": "Imm2", "property": "electron–phonon coupling and superconductivity", "method": {"name": "Harmonic phonons and their coupling to the electrons by linear response in r²SCAN, without spin–orbit coupling, and then the isotropic Eliashberg equations, with an assumed μ* of 0.13, the conventional value (arXiv:cond-mat/9604124), which we take at the phonons' root mean square energy", "program": "dft", "known_error": "In our tests on 39 superconductors it gave 0.3 to 5.5 times the measured transition temperature, and typically 1.3 times, on 20 its λ was typically 1.5 times the value inferred from experiment, and a few metals that hardly superconduct, or don't, got transitions of up to 12 K."}, "notes": ["The mesh of phonons stands for a supercell 12 Å wide. The electrons' smearing of 0.4 eV, with which the phonons were calculated, can hide a weak charge-density wave. For the sums over the Fermi surface, the phonons and their coupling were interpolated onto a much denser mesh.", "With an eighth of the points on the mesh for the Fermi surface, λ comes out within 1%. The full mesh's density of states is within 3% of the converged one. The phonons' own mesh wasn't refined. At q = (0.5, 0, 0.5) and q = (0.5, 0.5, 0) in the reciprocal axes of the cell that is given, where a distortion would double the primitive cell, the phonons are merely interpolated, so an instability there could be missed.", "Spin–orbit coupling is left out, which may matter with Ir.", "A transition temperature of zero means that none was found down to 0.1 K."], "caution": "Some of these results are doubtful; see the notes after them.", "structure": {"cell": {"a": 4.126, "b": 7.247, "c": 10.328}, "sites": [["Ba", "2a", 0, 0, 0], ["Ir", "2b", 0, 0.5, 0.2216], ["Cu", "2b", 0, 0.5, 0.7632], ["Al", "2b", 0, 0.5, 0.9904], ["Al", "4d", 0, 0.1862, 0.6634], ["Al", "4d", 0, 0.1885, 0.3333]], "relaxed_in": "r²SCAN", "starting_structure": "a calculated one from the Open Quantum Materials Database"}, "values": {"electron_phonon_coupling_lambda": 0.31, "lambda_by_the_element_that_moves": {"Ba": 0.05, "Ir": 0.05, "Cu": 0.04, "Al": 0.16}, "three_lowest_branches_share_of_lambda_percent": 20, "most_strongly_coupled_share_of_the_zone_that_gives_half_of_lambda_percent": 46, "superconducting_temperature_K": 0.0, "superconducting_temperature_at_other_mu_star_K": {"0.10": 0.12, "0.16": 0}, "superconducting_temperature_anisotropic_K": 0.0, "sommerfeld_coefficient_with_phonon_enhancement_mJ_per_K2_per_mol_of_formula_units": 6.2, "states_of_both_spins_at_fermi_level_per_eV_per_atom": 0.25, "plasma_energy_eV": 4.3, "root_mean_square_fermi_speed_1e6_m_per_s": 0.74, "coupling_weighted_logarithmic_mean_phonon_energy_meV": 17, "coupling_weighted_root_mean_square_phonon_energy_meV": 22, "lambda_times_mean_square_phonon_energy_meV2": 150, "phonon_energy_below_which_half_of_lambda_lies_meV": 18, "highest_phonon_energy_meV": 53}, "ground_state": {"method": "r²SCAN", "program": "dft", "energy_above_hull_meV_per_atom": 15, "magnetic_order": "none"}, "notes_on_the_results": {"notes": ["The density of states is averaged over much less than 0.1 eV, and a mean over that range differs from it."]}, "run_times": {"this_property": ["r²SCAN single point, 2 runs (8 atoms): 10 s (72 k-points) and 35 s (576 k-points) on 4 vCPUs (Intel Xeon).", "r²SCAN relaxation (8 atoms, 288 k-points, 4 steps): 12 s on 16 vCPUs (Intel Xeon).", "r²SCAN DFPT electron–phonon coupling with its ground state, Boltzmann resistivity and Eliashberg equations (8 atoms, 324 k-points, 12-point q-mesh, 6,144-point fine k- and q-mesh): 11 min on 60 vCPUs (Intel Xeon).", "Together these used 11 vCPU-hours."]}}